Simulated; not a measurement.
{"formula": "Tl4TeSe5", "space_group": "I4/m", "property": "orbital make-up of the electronic states", "method": {"name": "r²SCAN+rVV10, with Löwdin's projections of the states", "program": "our DFT code", "known_error": "In our tests on 61 crystals, our DFT code and VASP agreed within 0.05 eV on a centre and 1 point on a share nine times in ten, but another choice of orbitals often changes a share by 10 to 60% of itself, and typically moves a centre by 0.1 eV, or by 0.3 for an early metal's d and 0.7 for a metal's p."}, "notes": ["Our DFT code projects the states on free atoms' orbitals, made orthogonal by Löwdin's method, and our own script averages over energy, so counts and shares are approximate.", "A shell's centre is the mean energy of the middle 80% of its filled states, over all its element's atoms, and its marks are the means around their 10% and 90% points. Its count includes its share of the bonds, so a formally empty shell has one too.", "Energies are from the Fermi level, and states are counted down to −17 eV. A shell may have gaps between its marks, so its centre is a mean and needn't be a level. Weight in a distant band can pull a mark far out, and the centre too.", "Densities of states are of both spins, and are converged to about 5%, except beside narrow peaks and in dips. Those at the Fermi level are averaged over about 0.1 eV, so beside a steep edge they take in its tail.", "The rest of the states lies in shells that aren't named, such as most elements' outer s, or in no orbital, as between the atoms.", "These states are calculated without spin–orbit coupling, which would split Se 4p, Te 5p and Tl 6p."], "values": {"filled_shells": {"Tl 6s": {"electrons_per_atom": 1.7, "centre_eV": -5.05, "lower_mark_eV": -7.2, "upper_mark_eV": -0.7}, "Tl 6p": {"electrons_per_atom": 1.3, "centre_eV": null, "lower_mark_eV": null, "upper_mark_eV": -1.2}, "Te 5s": {"electrons_per_atom": 1.9, "centre_eV": -11.71, "lower_mark_eV": -14.4, "upper_mark_eV": -5.1}, "Te 5p": {"electrons_per_atom": 3.4, "centre_eV": -4.24, "lower_mark_eV": null, "upper_mark_eV": -1.4}, "Se 4p": {"electrons_per_atom": 4.4, "centre_eV": -2.78, "lower_mark_eV": -6.0, "upper_mark_eV": -0.9}}, "states_at_the_fermi_level_per_eV_per_atom": 0.53, "mean_states_per_eV_per_atom_in_ranges_from_the_fermi_level": {"−1.5 to 0 eV": 0.47, "−0.3 to 0 eV": 0.47, "0 to 0.3 eV": 0.48, "0 to 1.5 eV": 0.32}, "shares_at_the_fermi_level_percent": {"Se 4p": 53, "Tl 6s": 26, "Tl 6p": 9, "Te 5p": 7, "the rest": 4}, "states_at_the_fermi_level_per_eV_per_atom_of_its_element": {"Tl 6s": 0.34, "Tl 6p": 0.12, "Te 5s": 0.021, "Te 5p": 0.35, "Se 4p": 0.56}}, "structure": {"cell": {"a": 9.577, "c": 5.945}, "sites": [["Tl", "8h", 0.1964, 0.4083, 0], ["Te", "2a", 0, 0, 0], ["Se", "2b", 0, 0, 0.5], ["Se", "8h", 0.0987, 0.7192, 0]], "relaxed_in": "r²SCAN+rVV10", "starting_structure": "a calculated one from the Alexandria database"}, "ground_state": {"method": "r²SCAN+rVV10", "program": "our DFT code", "energy_above_hull_meV_per_atom": 41, "magnetic_order": "none"}, "notes_on_the_results": {"notes": ["Part of Tl 6p lies far down, among the s bands, which pull its lower mark down to −13.6 eV, and can pull its centre too, which comes out at −5.07 eV, so neither is given as a value.", "Part of Te 5p lies far down, among the s bands, which pull its lower mark down to −8.5 eV, so that isn't given as a value.", "Within 1.5 eV of the Fermi level the density of states, per eV and atom and averaged over about 0.1 eV, is highest (0.78) at the lower end of that range. Within 1.5 eV of the Fermi level it is lowest (0.079) at +1.00 eV."]}, "run_times": {"this_property": ["Our DFT code, r²SCAN+rVV10 single point with density of states (10 atoms, 7×7×7 k-mesh, 13×13×13 k-mesh for the density of states): 71 s on 16 vCPUs (Intel Xeon)."]}}